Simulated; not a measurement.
{"formula": "Ba2YAlSe5", "space_group": "P-1", "property": "point defect", "of": {"defect": "Ba vacancy", "site": ["Ba", "2i", 0.1308, 0.4759, 0.2893]}, "method": {"name": "r²SCAN+rVV10 supercell at one k-point, searched from several starting structures in PBEsol, corrected for its size, and set against HSE06's band edges", "program": "VASP 6.6.1, with our DFT code for the band edges and the permittivity, and pydefect 0.10.1 for the correction", "known_error": "This sort of defect wasn't checked systematically, but donors' levels deeper than 0.1 eV were 0.4 eV from measured ones on average, and anion vacancies' 0.6 eV, and localised holes were up to 0.8 eV too deep; formation energies were 0.5 eV off for Schottky and Frenkel pairs, nearly all in halides, and a like calculation of neutral oxygen vacancies was 0.8 eV off."}, "notes": ["Charges from +4 to −2 were calculated, in a supercell of 54 atoms whose images lie 10.6 Å apart. There, at one mean-value k-point, away from Γ, VASP relaxed 69 defect structures with PBEsol, and then, with r²SCAN+rVV10, the best at each charge that the defect held. A relaxation stops, often at its first step in the second functional, once it is predicted to gain under 4 meV more in the first or 8 meV in the second, and that gain is counted. One that runs out of steps may have up to 50 meV left. The size correction (after Kumagai and Oba) uses a static permittivity of 11.5 to 12.5 by axis. Of two sites it is on the one that is lowest at a charge of −2, by 0.04 eV in PBEsol. Its other charges were started only there, and on another site its levels may differ.", "The remaining notes are on the crystal's structure and ground state.", "The gap in r²SCAN+rVV10 is typically 20 to 30% too narrow, by our tests."], "caution": "Some of these results are doubtful; see the notes after them.", "structure": {"cell": {"a": 7.293, "b": 8.683, "c": 9.424, "alpha": 103.57, "beta": 102.9, "gamma": 107.46}, "sites": [["Ba", "2i", 0.1308, 0.4759, 0.2893], ["Ba", "2i", 0.1627, 0.991, 0.2951], ["Y", "2i", 0.4977, 0.2295, 0.998], ["Al", "2i", 0.3044, 0.3717, 0.6899], ["Se", "2i", 0.008, 0.7582, 0.5057], ["Se", "2i", 0.2037, 0.9108, 0.9453], ["Se", "2i", 0.2117, 0.4076, 0.9252], ["Se", "2i", 0.4815, 0.6499, 0.6876], ["Se", "2i", 0.488, 0.1866, 0.6852]], "relaxed_in": "r²SCAN+rVV10", "starting_structure": "a guess, made by putting other elements into another crystal's structure, and relaxing or resizing it with learned potentials"}, "values": {"host_band_gap_eV": 2.53, "stable_charges": [3, 2, -1, -2], "further_charges_may_be_stable": true, "transition_levels": [{"charges": "+3/+2", "above_valence_band_eV": 0.1, "below_conduction_band_eV": 2.44}, {"charges": "+2/-1", "above_valence_band_eV": 0.34, "below_conduction_band_eV": 2.19}, {"charges": "-1/-2", "above_valence_band_eV": 0.84, "below_conduction_band_eV": 1.7, "kind": "hole localised at the defect"}], "formation_energy_with_fermi_level_at_valence_band_top_eV": {"+4": 2.1, "+3": 1.71, "+2": 1.8, "0": 2.56, "-1": 2.83, "-2": 3.66}, "formation_energy_with_fermi_level_in_mid_gap_eV": 1.13, "growth_for_these_energies": {"favours_the_defect": "most", "chemical_potentials_from_elements_at_0_K_eV": {"Ba": -4.87}, "in_equilibrium_with": ["solid BaAl₂Se₄ from the Materials Project", "solid BaY₂Se₄ from the Materials Project", "solid BaSe₃ from the Materials Project"]}, "opposite_growth": {"chemical_potentials_from_elements_at_0_K_eV": {"Ba": -2.75}, "in_equilibrium_with": ["elemental Al", "solid BaY₂Se₄ from the Materials Project", "solid BaSe from the Materials Project"], "adds_to_formation_energy_eV": 2.12}, "unpaired_electrons": {"+3": 1, "+2": 0, "-1": 1, "-2": 0}, "capture_of_a_carrier": {"charge_before": -1, "captures": "electron", "zero_phonon_line_eV": 1.7, "relaxation_energy_eV": 0.56, "mean_phonon_energy_meV": 24, "huang_rhys_factor": 23.2, "classical_barrier_to_nonradiative_capture_eV": 0.58, "emission_peak_if_radiative_eV": 1.14, "emission_width_at_300_K_eV": 0.41}}, "ground_state": {"method": "r²SCAN+rVV10", "program": "our DFT code", "energy_above_hull_meV_per_atom": 0, "magnetic_order": "none"}, "notes_on_the_results": {"notes": ["Aligned by the mean electrostatic potential, HSE06's valence-band top lies 0.30 eV below r²SCAN+rVV10's, and its conduction-band bottom 0.17 eV above r²SCAN+rVV10's, whose gap is 2.06 eV with the supercell's settings. Unless it is said below, a deep level stays put while those edges move, so its depth changes by that edge's shift.", "The level (+2/−1) is where those two charges cross, but the charge +1 may be stable between them, since its electron might trap itself in so polar a crystal, and no distortion that would trap it was calculated. Whatever that state's energy, the charges +2 and 0 cross 0.38 eV above the valence-band top and 2.15 eV below the conduction-band bottom. At the level (−1/−2) the hole is localised on a single Se (one with 1 Al and 3 Ba neighbours). Its energy is taken from the orbital that it empties, in the distorted cell with that orbital filled, since r²SCAN would spread it out, and moves with the valence-band top from r²SCAN to HSE06.", "At a charge of −2, its 8 nearest Se (at first 3.22 to 3.69 Å away) move by up to 0.2 Å outwards, and its 2 nearest Al (at first 3.81 to 3.87 Å away) move by under 0.05 Å on average. At a charge of +2, one Se atom nearby moves 2.7 Å, into the empty site, and then has 2 Se at 2.40 to 2.47 Å. At a charge of +3, with one unpaired electron and 83% of the atoms' spin on two Se, one Se atom nearby moves 4.1 Å, into the empty site, and then has 5 Se at 2.61 to 2.95 Å. At a charge of −1 the defect has the localised hole. 54% of its orbital is on one Se, with 27% in all on two more Se nearby. The first Se's bond to Al, of 2.32 Å, lengthens by 0.05 Å, and its 3 bonds to Ba, of 3.18 to 3.27 Å, lengthen by between 0.05 and 0.15 Å.", "At a charge of 0 it or the atoms near it can rearrange, but the best such structure that was found misses being stable by 0.08 eV where it comes nearest: one Se atom nearby moves 2.3 Å towards the site, and then has 1 Se at 2.42 Å and 1 Al at 2.48 Å.", "At a charge of −1 the defect can capture an electron from the conduction-band bottom, which frees 1.70 eV. The atoms then move, by 4.4 amu^½ Å in mass-weighted distance, and give 0.56 eV to phonons, so the emission peaks at 1.14 eV. Of that relaxation, 0.16 eV is the correction for the cell's size, mostly for the ions' polarisation beyond it. The motion and its forces are only those within the cell. By the forces that set off that motion, the phonons' mean energy is 24 meV, and so the Huang–Rhys factor is 23. That makes the band 0.27 eV wide at half its height in the cold, and 0.41 eV at 300 K. The two states' parabolas cross 0.58 eV up, which is the classical barrier to capture without light. Any error in HSE06's gap passes into these energies. Stiff modes rule the phonons' mean energy, so the Huang–Rhys factor is a lower bound. In our tests in GaN, this method's emission peaks were 0.15 to 0.9 eV too low.", "At a charge of +2 at least one starting structure didn't settle, or rearranged the whole cell, and is left out. At a charge of 0 or above, the vacancy's holes can bond the anions around it in many ways. So further starting structures brought those anions together, or moved one towards the empty site. The most promising new structures, if any, were also relaxed in r²SCAN+rVV10, and count where it finds them clearly lower. A still lower one isn't ruled out. That near the valence-band top, and at so high a charge, (+3/+2) may not lie in the gap at all, given the error of the correction for the cell's size.", "These further numbers aren't settled. A state at a charge of +1 isn't counted, since this method can't put a further, loosely held hole on the same footing as the trapped first one. If it is counted, then by r²SCAN+rVV10's own states, at +4, +3, +2, +1, 0, −1 and −2, without the trapped one, the metastable (+2/+1) lies 0.42 eV above the valence-band top.", "With the Fermi level less than 0.70 eV below the conduction-band bottom its energy is below zero, so it would form until it had pushed the Fermi level back.", "At a charge of +4, where it isn't stable, the last carriers may be the band's own, which only so small a cell holds near the defect. The level (+3/+2) lies inside r²SCAN's own valence band, and would leave the gap if it moved with that edge to HSE06's. At a charge of +3 it has in effect become Se on Ba's site beside a vacancy of Se. No barrier to that change was calculated, so a plain vacancy may persist, with other levels. Only the nearest neighbours are listed, so longer bonds may be left out. HSE06 often makes so wide a gap too narrow, by a few tenths of an eV or, in the widest, by over 2 eV, so levels may lie further from one edge or both than is given, and one just inside the true gap may be missed. The edges' error also passes into the formation energies of charged states, and of those with a shallow or localised carrier."]}, "run_times": {"this_property": ["Our DFT code, r²SCAN single point (18 atoms, 24 k-points): 19 s on 4 vCPUs (AMD EPYC).", "Our DFT code, r²SCAN single point (18 atoms, 80 k-points): 17 s on 16 vCPUs (AMD EPYC).", "Our DFT code, r²SCAN single point with band energies, 3 runs (18 atoms, 24 k-points): from 10 s (bands at 14 k-points) to 22 s (bands at 93 k-points) on 16 vCPUs (AMD EPYC), summing to 44 s.", "Our DFT code, HSE06 single point with band energies (18 atoms, 24 k-points, bands at 1 k-point): 3.9 min on 32 vCPUs (Intel Xeon).", "Our DFT code, r²SCAN single point with band energies (18 atoms, 36 k-points, bands at 4 k-points): 8 s on 16 vCPUs (AMD EPYC).", "Our DFT code, r²SCAN DFPT Γ-point phonons, permittivity and Born charges with their ground state (18 atoms, 36 k-points, further k-points of its own for the field's response): 94 s on 16 vCPUs (AMD EPYC).", "pydefect, finite-size charge corrections, 59 runs: 1 to 5 s each on 4 vCPUs, summing to 2.6 min.", "Its runs, timed or not, include those on the perfect crystal, and any on an element, but not those behind its hull of competing phases."]}}